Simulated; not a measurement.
{"formula": "VNi14Cu", "space_group": "P4/mmm", "property": "relaxed structure and formation energy", "method": {"name": "r²SCAN", "program": "dft", "known_error": "On magnetic metals in our tests, it missed measured formation enthalpies by 0.08 eV per atom and volumes by 2% on average. Its competing phases and elements may have used any of our builds. Put on one zero, their energies agreed within 0.13 meV per atom in nine of ten, but about one magnetic run in fifty ended in another state."}, "notes": ["A learned potential took the relaxation's first steps, and DFT finished it. No distortion of lower symmetry was looked for, except any that an order of spins or orbitals brings, so the crystal may be unstable against one.", "The hull is built from a list of measured and predicted phases of these elements, in the same method. Most of those were relaxed by a learned potential and then loosely by DFT, which in a few left the potential's cell as it was.", "In our tests the cohesive energies of 22 transition metals missed by 0.4 eV per atom on average, and a compound carries its elements' errors in proportion.", "The states at the Fermi level are averaged over about 0.1 eV.", "A label such as Ni1 counts that element's sites, in the structure's order.", "The formation energy is relative to bcc V, ferromagnetic fcc Ni and fcc Cu.", "Our list of phases has no other structure of this formula, so none was compared.", "r²SCAN can give a metal moments that are too large, or that the real one lacks, and can choose the wrong order."], "values": {"formation_energy_eV_per_atom": -0.019, "energy_above_hull_meV_per_atom": 37, "cohesive_energy_eV_per_atom": 4.63, "band_gap_eV": 0.0, "states_at_fermi_level_per_eV_per_atom": 1.16, "unenhanced_sommerfeld_coefficient_mJ_per_K2_per_mol_of_atoms": 2.73, "density_g_per_cm3": 9.11, "volume_Å3_per_atom": 10.67, "magnetic_order": "ferrimagnetic", "kind_of_order_is_decided_in_this_method": true, "net_moment_μB_per_formula_unit": 7.29, "dimensions_of_bonding": 3, "is_polar": false, "nearest_neighbours_Å": {"Ni–Ni": 2.46, "Ni–Cu": 2.47, "V–Ni": 2.47}, "neighbours": {"V": "12 Ni at 2.47 Å [cuboctahedron]", "Ni1, Ni2 and Ni3": "12 Ni at 2.46 to 2.47 Å [cuboctahedron]", "Ni4": "2 V at 2.47 Å, 2 Cu at 2.47 Å and 8 Ni at 2.48 Å [cuboctahedron]", "Ni5": "10 Ni (4 at 2.46, 2 at 2.47 and 4 at 2.48 Å), 1 V at 2.47 Å and 1 Cu at 2.48 Å [cuboctahedron]", "Cu": "12 Ni (4 at 2.47 and 8 at 2.48 Å) [cuboctahedron]"}, "shortest_distances_of_other_pairs_Å": {"V–Cu": 3.5}, "lowest_mixture_of_other_formulas": [{"formula": "Ni", "share_of_atoms": 0.688}, {"formula": "VNi3", "space_group": "I4/mmm", "share_of_atoms": 0.25, "formation_energy_eV_per_atom": -0.223, "structure_is_from": "the Materials Project"}, {"formula": "Cu", "share_of_atoms": 0.062}], "energy_above_that_mixture_meV_per_atom": 37}, "structure": {"cell": {"a": 4.949, "c": 6.967}, "sites": [["V", "1a", 0, 0, 0], ["Ni", "1b", 0, 0, 0.5], ["Ni", "1d", 0.5, 0.5, 0.5], ["Ni", "2e", 0, 0.5, 0.5], ["Ni", "2f", 0, 0.5, 0], ["Ni", "8r", 0.2494, 0.2494, 0.2515], ["Cu", "1c", 0.5, 0.5, 0]], "relaxed_in": "r²SCAN", "before_relaxation": {"source": "a calculated one from the Alexandria database", "space_group": "P4/mmm", "cell": {"a": 5.01, "c": 7.025}, "sites": [["V", "1a", 0, 0, 0], ["Ni", "1b", 0, 0, 0.5], ["Ni", "1d", 0.5, 0.5, 0.5], ["Ni", "2e", 0, 0.5, 0.5], ["Ni", "2f", 0, 0.5, 0], ["Ni", "8r", 0.2487, 0.2487, 0.251], ["Cu", "1c", 0.5, 0.5, 0]]}}, "run_times": {"relaxation_and_ground_state": ["The learned potential PET-OMat, first guess at the structure, which DFT may not use (16 atoms): 16 s on 4 vCPUs (AMD EPYC).", "r²SCAN single point, 2 runs (16 atoms, spin-polarised): 2.5 min (64 k-points) and 3.3 min (256 k-points, light settings) on 16 vCPUs (Intel Xeon).", "r²SCAN relaxation, 2 runs (16 atoms, spin-polarised): 29 s (216 k-points, 5 steps) and 93 s (1,280 k-points, 4 steps) on 16 vCPUs (Intel Xeon).", "r²SCAN single point, 38 runs (16 atoms, 256 k-points, light settings): from 26 s to 2.1 min (spin-polarised) on 4 vCPUs (Intel Xeon), summing to 48 min.", "r²SCAN single point, 52 runs (16 atoms, spin-polarised): from 13 s to 2.4 min (both of those: 256 k-points, light settings) on 16 vCPUs, summing to 36 min.", "r²SCAN single point with band energies (16 atoms, 1,280 k-points, bands at 144 k-points, spin-polarised): 91 s on 16 vCPUs (Intel Xeon).", "Together these used 15 vCPU-hours."]}}